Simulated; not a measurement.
{"formula": "Y2Cr4Ge3C3", "space_group": "C2/c", "property": "plasma frequency and Fermi velocity", "method": {"name": "r²SCAN", "program": "The DFT code and BoltzTraP2 26.3.1", "known_error": "In our tests on 28 metals, its plasma frequencies missed the measured ones by 13% in the median and were mostly too high, most of all in the magnets Fe and FeSn, at 1.7 and 2.6 times the measured."}, "notes": ["The sums over the Fermi surface are at 300 K, without spin–orbit coupling. The plasma frequency is Drude's, unscreened. All electrons are taken to have one mean free path λ, which isn't calculated. Correlations that make electrons heavier are left out.", "These are the figures of the magnetic order that is given, and can change much with that order.", "The remaining notes are on the crystal's structure and ground state.", "r²SCAN puts the magnetic metals Cr, Fe and Co too low in energy beside many of their compounds, so one that has been made can seem unstable, most of all where that element is among its competing phases.", "r²SCAN can give a metal moments that are too large, or that the real one lacks, and can choose the wrong order."], "caution": "Some of these results are doubtful; see the notes after them.", "structure": {"cell": {"a": 9.387, "b": 5.417, "c": 13.329, "beta": 103.23}, "sites": [["Y", "8f", 0.0409, 0.0789, 0.8841], ["Cr", "8f", 0.1083, 0.4065, 0.0763], ["Cr", "8f", 0.23, 0.4226, 0.4239], ["Ge", "4e", 0, 0.4377, 0.25], ["Ge", "8f", 0.2413, 0.1591, 0.2506], ["C", "4c", 0.25, 0.25, 0], ["C", "8f", 0.09, 0.2697, 0.5001]], "relaxed_in": "r²SCAN", "starting_structure": "a calculated one from the Open Quantum Materials Database"}, "values": {"plasma_frequency_eV": 1.71, "rms_fermi_velocity_1e5_m_per_s": 3.19, "resistivity_times_mean_free_path_1e-16_ohm_m2": 60.3, "lowest_plasma_frequency_eV": 0.89, "highest_plasma_frequency_eV": 2.12, "resistivity_times_mean_free_path_along_best_axis_1e-16_ohm_m2": 42.6, "resistivity_times_mean_free_path_along_worst_axis_1e-16_ohm_m2": 166}, "ground_state": {"method": "r²SCAN", "program": "dft", "energy_above_hull_meV_per_atom": 28, "magnetic_order": "antiferromagnetic"}, "notes_on_the_results": {"notes": ["The plasma frequency is 2.12 eV at 2° from a, 1.86 along b and 0.89 at 2° from the normal to the ab plane, with a root mean square of 1.71. On their own k-mesh, these sums have 0.15 states per eV and atom at the Fermi level.", "The resistivity times λ is 42.6 × 10⁻¹⁶ Ω m² along a, 49.3 along b and 166 normal to the ab plane, with a harmonic mean of 60.3.", "These figures aren't quite converged: between the two densest k-meshes that were used, the lowest, the middle and the highest plasma frequency differ by 0.01, 0.08 and 0.09 eV, and their root mean square by 4%.", "A check of the slopes at some points suggests that the interpolation makes the plasma frequency about 4% too low."]}, "run_times": {"this_property": ["r²SCAN single point with band energies, 39 runs (24 atoms, 288 k-points, spin-polarised): from 68 s (bands at 70 k-points) to 20 min (bands at 525 k-points) on 16 vCPUs, summing to 3.4 h.", "BoltzTraP2, band interpolation and Boltzmann transport, 4 runs (24 atoms, 12 bands): from 4 s (199 irreducible k-points) to 11 s (1,357 irreducible k-points) on 4 vCPUs (AMD EPYC), summing to 26 s.", "BoltzTraP2, band interpolation and Boltzmann transport, 2 runs (24 atoms, 12 bands): 30 s (3,588 irreducible k-points) and 7.3 min (11,012 irreducible k-points) on 32 vCPUs.", "Together these used 58 vCPU-hours."]}}